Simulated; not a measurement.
{"material": "BaGe on α-Ga₂O₃(0001)", "family": "contacts to zinc oxide and gallium oxide", "design": {"semiconductor": "alpha-Ga2O3", "face": "(0001)", "contact": "BaGe"}, "name": "BaGe on α-Ga₂O₃(0001)", "semiconductor": "alpha-Ga2O3", "semiconductor_face": "(0001)", "contact": "BaGe", "contact_structure": "relaxed from COD 2311050", "contact_space_group": "Cmcm", "spin": "none, so any magnetic order is left out", "terminating_element": null, "segregated_element": null, "method": "Periodic cells of alternating semiconductor and contact, each with two interfaces and its own orientation of the contact, which takes the strain. The learned potential PET-MAD chose each cell's endings and arrangement. Our DFT code then relaxed all but the semiconductor's middle in r²SCAN (PAW, 480 eV). A barrier joins r²SCAN's Fermi level to the bulk's HSE06 band edges through the electrostatic potential in that middle, with spin–orbit coupling in the valence edge. It and the interface energy are means of the cell's two interfaces. The interface energy is against the bulk semiconductor and the strained contact, whose strain energy is the learned potential's, at the chemical potentials given, which are in the middle of any range that is left free, and against the pure element for any added atoms. That with no reservoir has each cell at the potentials that favour it least, of those that the two crystals allow. A relaxation has settled once its forces are under 0.12 eV/Å and the next step promises under 0.03 eV, or once they are under 0.35 eV/Å and two steps have gained under 0.03 eV.", "check_against_measurements": {"summary": "This method failed its comparison with measurements on such contacts. Against published electron barriers of 28 contacts on ZnO and β-Ga₂O₃, it was 0.57 eV off (root mean square), and 0.28 eV too low on average. The difference between two contacts was 0.75 eV off, which is worse than the 0.25 eV of predicting none, as it makes barriers vary with the metal far more than measured ones do. Compounds and interface energies are unchecked. That comparison came before the search was made to favour stoichiometric faces, and a rerun of most of its cases was still worse than predicting none. The calculated gaps of ZnO and β-Ga₂O₃ are only 2.50 and 4.19 eV, against a measured 3.35 (as quoted in Allen's thesis, University of Canterbury, 2008) and 4.88 (as quoted by Mock et al., Physical Review B 96, 245205, 2017), so hole barriers are probably too low. So these values are this method's, and aren't known to be a real contact's.", "properties": {}}, "notes": ["every interface is clean and at 0 K; the search lets the outer 3 to 4 Å of each crystal mix, which for a reactive metal can take up most or all of the contact, as that may be only 11 Å thick", "the search is short and can miss the lowest arrangement, and the barriers have no image lowering or band bending", "the k-mesh is shifted to leave out the zone's centre, so states at a band's very edge aren't sampled; a negative barrier means that the Fermi level lies in the band, and its size is rough", "VASP supplied the band edges' small steps from the k-mesh to the true extrema, and the spin–orbit shift", "in choosing the cells, any more or less O than a stoichiometric face has was priced at whichever end of the semiconductor's range of chemical potentials favours it least"], "caution": "Some of these results are doubtful; see the notes after them.", "electron_barrier_eV": 0.13, "hole_barrier_eV": 4.49, "hse06_band_gap_eV": 4.62, "interface_energy_J_per_m2": -1.92, "interface_energy_with_no_reservoir_J_per_m2": -0.26, "values_are": "means over the cells", "cells_without_a_result": 0, "barrier_standard_error_eV": 0.3, "barrier_standard_error_is": "from the difference between a cell's two interfaces", "chemical_potentials_against_the_elements_eV": {"Ga": -2.59, "O": -1.72, "Ba": -0.72, "Ge": -0.72}, "cells": [{"contact_face": "(010)", "contact_strains_percent": [-0.2, -1.9], "area_angstrom2": 43.0, "formula": "Ba12Ga35Ge8O56", "electron_barrier_eV": 0.13, "hole_barrier_eV": 4.49, "interface_energy_J_per_m2": -1.92, "rough_electron_barriers_at_the_semiconductors_upper_and_lower_faces_from_the_field_in_its_middle_eV": [-0.17, 0.43], "depth_of_the_deepest_atom_whose_bonding_differs_from_the_bulks_angstrom": 3.7, "k_mesh": [6, 4, 1], "largest_force_eV_per_angstrom": 0.061, "relaxation_settled": true, "thickest_mixed_layer_angstrom": 1.2, "contact_atoms": 20, "contact_atoms_over_3.6_angstrom_from_the_semiconductors": 13, "structure_from_the_learned_potential": {"lattice_angstrom": [[4.984, 0.0, 0.0], [0.0, 8.633, 0.0], [-1.068, -2.241, 36.767]], "species": ["Ba", "Ba", "O", "O", "Ba", "O", "Ba", "Ga", "O", "Ga", "Ga", "O", "O", "O", "O", "O", "O", "Ga", "Ga", "Ga", "Ga", "O", "O", "O", "O", "O", "O", "Ga", "Ga", "Ga", "Ga", "O", "O", "O", "O", "O", "O", "Ga", "Ga", "Ga", "Ga", "O", "O", "O", "O", "O", "O", "Ga", "Ga", "Ga", "Ga", "O", "O", "O", "O", "O", "O", "Ga", "Ga", "Ga", "Ga", "O", "O", "O", "O", "O", "O", "Ga", "Ga", "Ga", "Ga", "O", "O", "O", "O", "O", "O", "Ga", "Ga", "Ga", "Ga", "O", "O", "O", "O", "O", "O", "Ga", "Ga", "O", "Ga", "O", "Ga", "Ba", "O", "O", "Ba", "Ba", "Ba", "Ge", "Ge", "Ge", "Ge", "Ba", "Ba", "Ba", "Ba", "Ge", "Ge", "Ge", "Ge"], "cartesian_positions_angstrom": [[0.233, 1.804, -12.001], [0.143, 6.335, -11.681], [0.252, 0.029, -10.018], [0.266, 2.976, -9.801], [2.57, 7.651, -9.168], [0.048, 5.867, -9.225], [2.568, 4.016, -9.122], [4.9, 1.444, -8.902], [2.988, 1.47, -8.868], [0.023, 5.824, -7.393], [2.511, 1.476, -7.059], [0.653, 1.501, -7.057], [3.213, 5.762, -6.874], [0.852, 7.376, -6.772], [0.94, 4.336, -6.755], [3.411, 8.564, -6.703], [3.307, 3.072, -6.701], [0.003, 2.96, -5.841], [2.471, 7.169, -5.802], [4.949, -0.047, -5.45], [2.485, 4.362, -5.473], [1.69, 8.563, -4.545], [4.232, 1.543, -4.567], [1.534, 2.866, -4.567], [4.2, 4.221, -4.496], [1.738, 5.872, -4.495], [4.01, 7.189, -4.495], [2.492, 1.439, -3.657], [0.0, 5.755, -3.657], [0.0, 2.878, -3.064], [2.492, 7.194, -3.064], [0.757, 4.445, -2.24], [3.249, 2.75, -2.24], [0.979, 1.439, -2.24], [3.249, 0.128, -2.24], [0.757, 7.066, -2.24], [3.471, 5.755, -2.24], [2.492, 4.316, -1.417], [0.0, 0.0, -1.417], [2.492, 1.439, -0.823], [0.0, 5.755, -0.823], [4.228, 1.311, 0.0], [1.736, 3.006, 0.0], [4.005, 4.316, 0.0], [1.736, 5.627, 0.0], [4.228, 7.322, 0.0], [1.513, 8.633, 0.0], [0.0, 2.878, 0.823], [2.492, 7.194, 0.823], [2.492, 4.316, 1.417], [4.984, 8.633, 1.417], [3.249, 5.884, 2.24], [0.757, 4.188, 2.24], [3.471, 2.878, 2.24], [0.757, 1.567, 2.24], [3.249, 8.505, 2.24], [0.979, 7.194, 2.24], [0.0, 5.755, 3.064], [2.492, 1.439, 3.064], [0.0, 2.878, 3.657], [2.492, 7.194, 3.657], [1.735, 2.767, 4.508], [4.236, 4.432, 4.551], [1.519, 5.741, 4.518], [4.227, 7.046, 4.5], [1.728, 0.133, 4.478], [3.999, 1.45, 4.482], [2.496, 4.315, 5.339], [4.972, 8.635, 5.228], [0.004, 5.74, 5.915], [2.49, 1.448, 5.87], [3.473, 8.624, 6.677], [0.843, 7.273, 6.725], [0.783, 1.371, 6.723], [3.238, 5.634, 6.815], [3.208, 2.967, 6.824], [0.947, 4.314, 6.876], [4.936, 2.871, 7.72], [2.546, 7.225, 7.689], [0.078, 8.602, 7.932], [2.448, 4.341, 8.173], [4.091, 7.276, 8.898], [4.388, 1.423, 8.931], [1.699, 8.51, 8.96], [4.118, 4.117, 9.032], [1.718, 5.772, 9.281], [1.555, 2.925, 9.244], [2.636, 1.389, 9.329], [4.846, 5.712, 9.517], [2.867, 1.648, 11.189], [1.532, 2.884, 11.226], [4.177, 5.948, 11.239], [2.255, 6.32, 11.298], [4.784, 8.572, 11.327], [1.694, 4.532, 12.0], [0.575, 2.045, 12.58], [4.105, 3.994, 12.761], [1.556, 1.721, 14.945], [1.636, 6.191, 15.004], [4.096, 4.001, 16.102], [4.105, 8.266, 16.025], [4.115, 1.795, 17.601], [4.111, 6.151, 17.613], [1.612, 3.958, 18.445], [1.616, 8.294, 18.48], [4.105, 1.807, 21.305], [4.107, 6.129, 21.276], [1.613, 3.957, 22.093], [1.621, 8.297, 22.126], [1.615, 1.91, 23.675], [1.619, 6.035, 23.6]]}, "structure_relaxed_in_r2scan": {"lattice_angstrom": [[4.984, 0.0, 0.0], [0.0, 8.633, 0.0], [-1.072, -2.151, 36.779]], "species": ["Ba", "Ba", "O", "O", "Ba", "O", "Ba", "Ga", "O", "Ga", "Ga", "O", "O", "O", "O", "O", "O", "Ga", "Ga", "Ga", "Ga", "O", "O", "O", "O", "O", "O", "Ga", "Ga", "Ga", "Ga", "O", "O", "O", "O", "O", "O", "Ga", "Ga", "Ga", "Ga", "O", "O", "O", "O", "O", "O", "Ga", "Ga", "Ga", "Ga", "O", "O", "O", "O", "O", "O", "Ga", "Ga", "Ga", "Ga", "O", "O", "O", "O", "O", "O", "Ga", "Ga", "Ga", "Ga", "O", "O", "O", "O", "O", "O", "Ga", "Ga", "Ga", "Ga", "O", "O", "O", "O", "O", "O", "Ga", "Ga", "O", "Ga", "O", "Ga", "Ba", "O", "O", "Ba", "Ba", "Ba", "Ge", "Ge", "Ge", "Ge", "Ba", "Ba", "Ba", "Ba", "Ge", "Ge", "Ge", "Ge"], "cartesian_positions_angstrom": [[0.232, 1.748, -11.981], [0.16, 6.192, -11.771], [0.262, 0.018, -9.929], [0.279, 2.973, -9.733], [2.584, 7.664, -9.273], [0.031, 5.853, -9.215], [2.585, 4.008, -9.179], [4.902, 1.443, -8.862], [2.986, 1.471, -8.849], [0.019, 5.821, -7.404], [2.5, 1.468, -7.062], [0.646, 1.478, -6.983], [3.22, 5.747, -6.826], [0.838, 7.355, -6.73], [0.928, 4.341, -6.722], [3.4, 8.57, -6.666], [3.295, 3.055, -6.666], [-0.002, 2.963, -5.827], [2.468, 7.168, -5.801], [4.95, -0.043, -5.458], [2.48, 4.367, -5.482], [1.683, 8.555, -4.506], [4.236, 1.543, -4.525], [1.524, 2.875, -4.527], [4.192, 4.217, -4.466], [1.742, 5.873, -4.467], [4.008, 7.195, -4.465], [2.492, 1.439, -3.657], [0.0, 5.755, -3.657], [0.0, 2.878, -3.064], [2.492, 7.194, -3.064], [0.757, 4.445, -2.24], [3.249, 2.75, -2.24], [0.979, 1.439, -2.24], [3.249, 0.128, -2.24], [0.757, 7.066, -2.24], [3.471, 5.755, -2.24], [2.492, 4.316, -1.417], [0.0, 0.0, -1.417], [2.492, 1.439, -0.823], [0.0, 5.755, -0.823], [4.228, 1.311, 0.0], [1.736, 3.006, 0.0], [4.005, 4.316, 0.0], [1.736, 5.627, 0.0], [4.228, 7.322, 0.0], [1.513, 8.633, 0.0], [0.0, 2.878, 0.823], [2.492, 7.194, 0.823], [2.492, 4.316, 1.417], [4.984, 8.633, 1.417], [3.249, 5.884, 2.24], [0.757, 4.188, 2.24], [3.471, 2.878, 2.24], [0.757, 1.567, 2.24], [3.249, 8.505, 2.24], [0.979, 7.194, 2.24], [0.0, 5.755, 3.064], [2.492, 1.439, 3.064], [0.0, 2.878, 3.657], [2.492, 7.194, 3.657], [1.739, 2.764, 4.486], [4.23, 4.431, 4.521], [1.509, 5.735, 4.487], [4.226, 7.046, 4.465], [1.722, 0.135, 4.454], [3.998, 1.445, 4.462], [2.489, 4.315, 5.34], [4.969, 8.625, 5.228], [-0.007, 5.73, 5.91], [2.483, 1.444, 5.874], [3.456, 8.614, 6.642], [0.818, 7.28, 6.665], [0.765, 1.371, 6.701], [3.225, 5.624, 6.751], [3.216, 2.968, 6.788], [0.954, 4.296, 6.821], [4.938, 2.873, 7.728], [2.514, 7.19, 7.677], [0.038, 8.607, 7.916], [2.454, 4.312, 8.158], [4.071, 7.269, 8.836], [4.346, 1.435, 8.919], [1.659, 8.476, 8.882], [4.146, 4.157, 8.97], [1.733, 5.788, 9.168], [1.586, 2.915, 9.227], [2.59, 1.327, 9.322], [4.874, 5.746, 9.494], [2.621, 1.36, 11.174], [1.59, 2.862, 11.284], [4.258, 6.04, 11.197], [2.314, 6.307, 11.275], [4.866, 8.652, 11.396], [1.932, 4.503, 11.953], [0.435, 2.216, 12.568], [4.316, 4.319, 12.984], [1.571, 1.754, 15.044], [1.672, 6.236, 15.292], [4.11, 3.987, 16.226], [4.122, 8.305, 16.11], [4.135, 1.824, 17.673], [4.126, 6.152, 17.697], [1.628, 3.968, 18.573], [1.631, 8.331, 18.573], [4.112, 1.808, 21.336], [4.112, 6.138, 21.301], [1.621, 3.957, 22.16], [1.622, 8.296, 22.224], [1.617, 1.896, 23.744], [1.619, 6.046, 23.681]]}}], "notes_on_the_results": {"notes": ["in cell 1 the two interfaces together hold much more O than the semiconductor's formula gives, as the search could add and remove atoms; a real contact with less O to draw on could have another barrier", "at electron barriers under 0.27 eV the Fermi level is inside r²SCAN's own conduction band, whose electrons may hold the barrier up", "a negative interface energy may mean that the two crystals gain by reacting, or may come from where a free chemical potential was put in its range. The barrier is that of the arrangements found, and another search could give a different one", "the search could add or remove atoms at the chemical potentials given, as if from a reservoir, and the interface energy includes what that gained; had the two crystals been their only source, with pure elements left over, the same cells would give −0.26 J/m², or less if those elements reacted in turn"]}, "run_times": ["structure search with the learned potential PET-MAD (111 atoms): 442 s on 16 vCPUs (AMD EPYC).", "r²SCAN relaxation in our DFT code (111 atoms): 219 s on 16 vCPUs (Intel Xeon).", "r²SCAN single point in our DFT code (111 atoms): 439 s on 16 vCPUs (Intel Xeon)."]}